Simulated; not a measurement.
{"formula": "Sr3Zn6Sn5", "space_group": "Pmmn", "property": "plasma frequency and Fermi velocity", "method": {"name": "r²SCAN", "program": "The DFT code and BoltzTraP2 26.3.1", "known_error": "In our tests on 28 metals, its plasma frequencies missed the measured ones by 13% in the median and were mostly too high, most of all in the magnets Fe and FeSn, at 1.7 and 2.6 times the measured."}, "notes": ["BoltzTraP2 interpolated the bands from 7140 irreducible k-points. The sums over the Fermi surface are at 300 K, without spin–orbit coupling. The plasma frequency is Drude's, unscreened. All electrons are taken to have one mean free path λ, which isn't calculated. Correlations that make electrons heavier are left out."], "caution": "The crystal's structure or ground state is in some doubt; see the notes after the results.", "values": {"plasma_frequency_eV": 3.57, "rms_fermi_velocity_1e5_m_per_s": 5.91, "resistivity_times_mean_free_path_1e-16_ohm_m2": 25.2, "lowest_plasma_frequency_eV": 1.93, "highest_plasma_frequency_eV": 4.29, "resistivity_times_mean_free_path_along_best_axis_1e-16_ohm_m2": 18.0, "resistivity_times_mean_free_path_along_worst_axis_1e-16_ohm_m2": 58.9}, "structure": {"origin_choice": 2, "cell": {"a": 4.456, "b": 13.315, "c": 11.489}, "sites": [["Sr", "2a", 0.25, 0.25, 0.2427], ["Sr", "4e", 0.25, 0.5856, 0.2536], ["Zn", "2b", 0.25, 0.75, -0.0028], ["Zn", "2b", 0.25, 0.75, 0.5142], ["Zn", "4e", 0.25, 0.0873, 1.0013], ["Zn", "4e", 0.25, 0.5796, 0.6272], ["Sn", "2a", 0.25, 0.25, 0.8593], ["Sn", "4e", 0.25, 0.1098, 0.513], ["Sn", "4e", 0.25, 0.58, 0.8612]], "relaxed_in": "r²SCAN", "starting_structure": "a calculated one from the Alexandria database"}, "ground_state": {"method": "r²SCAN", "program": "dft", "energy_above_hull_meV_per_atom": 54, "magnetic_order": "none"}, "notes_on_the_results": {"notes": ["The plasma frequency is 4.29 eV along a, 4.00 along b and 1.93 along c, with a root mean square of 3.57. On their own k-mesh, these sums have 0.34 states per eV and atom at the Fermi level.", "The resistivity times λ is 18.0 × 10⁻¹⁶ Ω m² along a, 21.6 along b and 58.9 along c, with a harmonic mean of 25.2.", "The remaining notes are on the crystal's structure and ground state.", "The crystal's relaxation moved far from the starting structure."]}, "run_times": {"this_property": ["r²SCAN single point with band energies, 20 runs (28 atoms, 84 k-points): from 41 s (bands at 30 k-points) to 12 min (bands at 1,190 k-points) on 16 vCPUs (Intel Xeon), summing to 1.7 h.", "BoltzTraP2, band interpolation and Boltzmann transport, 6 runs (28 atoms, 12 bands): from 4 s (30 irreducible k-points) to 44 s (2,632 irreducible k-points) on 4 vCPUs, summing to 67 s.", "BoltzTraP2, band interpolation and Boltzmann transport (28 atoms, 12 bands, 7,140 irreducible k-points): 2.5 min on 32 vCPUs (Intel Xeon).", "Together these used 28 vCPU-hours."]}}